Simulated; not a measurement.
{"formula": "Mo0.619Cr0.381Si2", "space_group": "P6_222", "property": "random alloy", "of": {"alloy": "Mo1-xCrxSi2", "x": 0.381}, "method": {"name": "r²SCAN on a special quasirandom cell of 126 atoms, at 0 K and without the entropy of mixing; the gap is HSE06's without spin–orbit coupling, self-consistent on one k-point, plus what a dense mesh adds in the end members, and with degenerate band edges averaged", "program": "The DFT code, and icet 4.0 for the arrangement", "known_error": "In our tests on eight compounds of Cr, Fe, Co or Ni without moments, HSE06's gap was always wider than the measured one, by 0.5 to 2.3 eV, about as much as it lay above plain r²SCAN's; in 15 alloys, mostly of tetrahedral semiconductors, its bowing was 0.2 eV off on average."}, "notes": ["The distances are means over each shared site's 10 nearest atoms.", "The formation energy is relative to bcc Mo, antiferromagnetic bcc Cr and diamond Si.", "r²SCAN puts the magnetic metals Cr, Fe and Co too low in energy beside many of their compounds, so one that has been made can seem unstable, most of all where that element is among its competing phases. In our tests, the formation energies of CoSb, Co₂P, Zr₂Co, HfCo₂, FeGe, FeSi and Cr₃Si lay about 0.1 to 0.2 eV per atom above measured ones, but those of Pt's alloys with Cr or Fe (CrPt₃, FePt, FePt₃ and Fe₃Pt) lay about as far below."], "caution": "Some of these results are doubtful; see the notes after them.", "values": {"band_gap_eV": 0.98, "band_gap_with_spin_orbit_eV": null, "gap_type": "indirect", "valence_top_at": "L", "conduction_bottom_at": "M", "least_direct_gap_eV": 1.39, "bowing_at_this_x_eV": -0.53, "end_members_gaps_in_this_structure_eV": {"MoSi2": 0.54, "CrSi2": 1.38}, "mixing_energy_meV_per_atom": 20.8, "interaction_parameter_eV_per_shared_site": 0.264, "formation_energy_eV_per_atom": -0.346, "density_g_per_cm3": 5.9, "volume_Å3_per_atom": 12.7, "volume_above_vegards_law_percent": 0.6, "mean_nearest_neighbour_distances_Å": {"Mo–Si": 2.59, "Cr–Si": 2.55}}, "structure": {"cell": {"a": 4.512, "c": 6.482}, "sites": [[{"Mo": 0.619, "Cr": 0.381}, "3c", 0.5, 0, 0], ["Si", "6i", 0.1645, 0.329, 0]], "relaxed_in": "r²SCAN", "starting_structure": "one between the relaxed MoSi2 and CrSi2, both begun in the structure of MoSi2, which is a calculated one from the Materials Project"}, "ground_state": {"method": "r²SCAN", "program": "dft", "energy_above_hull_meV_per_atom": 48}, "notes_on_the_results": {"notes": ["The gap lies 0.1 eV above the line between the end members', and may be too wide by about as much, since so small a cell lacks the larger clusters that would narrow it. The bowing is in the same doubt.", "The gap with spin–orbit coupling has no value, since an end member's gap in r²SCAN is too narrow for the coupling's change to be told. Taken as it stands, the coupling's change of 0.00 eV would give 0.98 eV.", "Among measured and predicted phases the hull is of MoSi2 (I4/mmm) and CrSi2 (I4/mmm), and lies 27 meV per atom below the end members in this structure, from which the mixing energy is taken.", "The structure is the supercell's average, in MoSi2's symmetry, and the atoms lie up to 0.09 Å from its sites. A learned potential took the relaxation's first steps, and DFT finished it.", "The CrSi₂ on the hull lies 21 meV per atom below a measured form, which is in space group P6_422 (COD 1532201)."]}, "run_times": {"this_property": ["r²SCAN single point, 7 runs (9 atoms): from 5 s (100 k-points, spin-polarised) to 11 s (112 k-points) on 4 vCPUs, summing to 64 s.", "r²SCAN relaxation, 2 runs (9 atoms, 245 k-points, 5 steps): 10 to 14 s each on 4 vCPUs (AMD EPYC).", "r²SCAN relaxation (126 atoms, 2×2×2 k-mesh, 4 steps): 85 s on 16 vCPUs (AMD EPYC).", "r²SCAN single point with band energies, 7 runs (9 atoms): from 5 s (245 k-points, bands at 11 k-points) to 14 s (245 k-points, bands at 111 k-points) on 4 vCPUs (AMD EPYC), summing to 57 s.", "r²SCAN single point with band energies (126 atoms, 1 k-point, bands at 6 k-points): 38 s on 16 vCPUs (AMD EPYC).", "The learned potential PET-OMat, first guess at the structure, which DFT may not use (9 atoms): 7 s on 4 vCPUs (Intel Xeon).", "The learned potential PET-MAD, relaxations of the shaken end members, with the choice of their supercell (126 atoms): 31 s on 4 vCPUs (Intel Xeon).", "HSE06 single point with band energies, 4 runs (9 atoms, bands at 4 k-points): from 12 s (14 k-points) to 22 s (144 k-points) on 16 vCPUs (AMD EPYC), summing to 70 s.", "icet and the learned potential PET-MAD, search for a special quasirandom structure, and its relaxation to start DFT from (126 atoms): 35 s on 4 vCPUs (Intel Xeon).", "r²SCAN+SOC single point with band energies, 2 runs (9 atoms, 14 k-points, bands at 4 k-points): 13 to 14 s each on 4 vCPUs (AMD EPYC).", "HSE06 single point with unfolded bands (126 atoms, 1 k-point, bands at 2 k-points): 25 min on 16 vCPUs (AMD EPYC).", "Together these used 7.7 vCPU-hours.", "Its runs, timed or not, include those on its pure end members."]}}